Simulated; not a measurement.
{"formula": "Li2Te", "space_group": "Fm-3m", "property": "relaxed structure and ground state", "method": {"name": "r²SCAN", "program": "ABINIT 10.8.3", "in_general": "The crystal is relaxed with density functional theory in ABINIT, a plane-wave PAW code, using r²SCAN, a meta-GGA functional, with spin. DFT starts from a learned potential's guess (PET-MAD or PET-OMat) where that lies near the starting structure, and from the starting structure too where the guess goes far. A few collinear magnetic orders are tried wherever a moment survives, and the relaxation keeps the starting symmetry unless such an order lowers it. All this is at 0 K, for perfectly ordered crystals, without zero-point energy, spin–orbit coupling, a Hubbard U or long-range dispersion forces. ABINIT's PAW files are the JTH set, which was made with PBE.", "caveats": ["Spin–orbit coupling, which is left out, may narrow this gap. In our tests on 257 tellurides, pooled over methods from PBE and r²SCAN to hybrids and G₀W₀, it took 0.2 eV off the gap in the median, and up to 0.6."]}, "values": {"volume_Å3_per_atom": 23.15, "density_g_per_cm3": 3.38, "formation_energy_eV_per_atom": -1.195, "band_gap_eV": 2.92, "least_direct_gap_eV": 3.8, "magnetic_order": "none"}, "structure": {"cell": {"a": 6.525}, "sites": [["Li", "8c", 0.25, 0.25, 0.25], ["Te", "4a", 0, 0, 0]], "relaxed_in": "r²SCAN", "starting_structure": "a measured one from the Crystallography Open Database", "before_relaxation": {"space_group": "Fm-3m", "cell": {"a": 6.504}, "sites": [["Li", "8c", 0.25, 0.25, 0.25], ["Te", "4a", 0, 0, 0]]}}, "measured": ["Measured at an unlisted temperature: a = 6.504 Å (Zintl et al., Zeitschrift für Elektrochemie und angewandte physikalische Chemie 40, 588, 1934; COD 1010875). Cells that old were often given in kX units, and so may be 0.2% too short. The relaxed volume is 1.0% larger."], "notes_on_the_results": {"notes": ["Relaxed Li₂Te: space group Fm-3m, 3 atoms in the primitive cell, 23.15 Å³ per atom, 3.38 g/cm³", "Neighbours: Li has 4 Te at 2.83 Å [LiTe₄ tetrahedron]. Te has 8 Li at 2.83 Å [TeLi₈ cube]. The shortest Li–Li distance is 3.26 Å.", "Formation energy: −1.195 eV per atom, from bcc Li (space group Im-3m) and trigonal Te (space group P3_121).", "Magnetism: no moments survive from a start with parallel spins.", "Band gap (r²SCAN): 2.92 eV, indirect, from Γ to X. The least direct gap is 3.80 eV, at Γ. Spin–orbit coupling, which is left out, may narrow this gap. In our tests on 257 tellurides, pooled over methods from PBE and r²SCAN to hybrids and G₀W₀, it took 0.2 eV off the gap in the median, and up to 0.6."]}, "run_times": {"this_calculation": ["ABINIT, r²SCAN single point, 2 runs (3 atoms): 25 s (4×4×4 k-mesh, spin-polarised, light settings) and 35 s (7×7×7 k-mesh) on 16 vCPUs (AMD EPYC).", "The learned potential PET-OMat, finite-difference Hessian to precondition DFT's relaxation (3 atoms): 8 s on 4 vCPUs (AMD EPYC).", "ABINIT, r²SCAN relaxation (3 atoms, 4×4×4 k-mesh, 3 steps): 53 s on 16 vCPUs (AMD EPYC).", "ABINIT, r²SCAN single point with band energies (3 atoms, 5×5×5 k-mesh, bands at 65 k-points): 41 s on 16 vCPUs (Intel Xeon).", "Together these used 42 vCPU-minutes."]}}